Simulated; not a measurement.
{"formula": "NdCrGe3", "space_group": "P6_3/mmc", "property": "plasma frequency and Fermi velocity", "method": {"name": "r²SCAN", "program": "Our DFT code and BoltzTraP2 26.3.1", "known_error": "In our tests on 28 metals, its plasma frequencies missed the measured ones by 13% in the median and were mostly too high, most of all in the magnets Fe and FeSn, at 1.7 and 2.6 times the measured."}, "notes": ["BoltzTraP2 interpolated the bands from 288 irreducible k-points. The sums over the Fermi surface are at 300 K, without spin–orbit coupling. The plasma frequency is Drude's, unscreened. All electrons are taken to have one mean free path λ, which isn't calculated. Correlations that make electrons heavier are left out.", "These are the figures of the magnetic order that is given, and can change much with that order.", "The remaining notes are on the crystal's structure and ground state.", "Nd is calculated as trivalent, with its 4f electrons held in the core, so their moment and levels are left out. Its PAW file is pslibrary's, regenerated with an added f projector that was set by agreement with VASP.", "r²SCAN puts the magnetic metals Cr, Fe and Co too low in energy beside many of their compounds, so one that has been made can seem unstable, most of all where that element is among its competing phases.", "r²SCAN can give a metal moments that are too large, or that the real one lacks, and can choose the wrong order."], "values": {"plasma_frequency_eV": 2.13, "rms_fermi_velocity_1e5_m_per_s": 3.91, "resistivity_times_mean_free_path_1e-16_ohm_m2": 46.0, "lowest_plasma_frequency_eV": 1.33, "highest_plasma_frequency_eV": 2.43, "resistivity_times_mean_free_path_along_best_axis_1e-16_ohm_m2": 35.6, "resistivity_times_mean_free_path_along_worst_axis_1e-16_ohm_m2": 110}, "structure": {"cell": {"a": 6.15, "c": 5.884}, "sites": [["Nd", "2c", "1/3", "2/3", 0.25], ["Cr", "2a", 0, 0, 0], ["Ge", "6h", 0.8045, 0.609, 0.25]], "relaxed_in": "r²SCAN", "starting_structure": "a measured one from the Crystallography Open Database"}, "ground_state": {"method": "r²SCAN", "program": "our DFT code", "energy_above_hull_meV_per_atom": 50, "magnetic_order_without_4f_moments": "antiferromagnetic"}, "notes_on_the_results": {"notes": ["The plasma frequency is 2.43 eV in the ab plane and 1.33 along c, with a root mean square of 2.13. On their own k-mesh, these sums have 0.22 states per eV and atom at the Fermi level.", "The resistivity times λ is 35.6 × 10⁻¹⁶ Ω m² in the ab plane and 110 along c, with a harmonic mean of 46.0."]}, "run_times": {"this_property": ["Our DFT code, r²SCAN single point with band energies, 7 runs (20 atoms, 320 k-points, spin-polarised): from 46 s (bands at 30 k-points) to 3.9 min (bands at 320 k-points) on 16 vCPUs (AMD EPYC), summing to 18 min.", "BoltzTraP2, band interpolation and Boltzmann transport, 4 runs (20 atoms): from 2 s (12 bands, 30 irreducible k-points) to 4 s (16 bands, 288 irreducible k-points) on 4 vCPUs, summing to 13 s.", "Together these used 4.7 vCPU-hours."]}}